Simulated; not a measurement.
{"formula": "Cs3CePu2Se6", "space_group": "C2/m", "property": "orbital make-up of the electronic states", "method": {"name": "r²SCAN+rVV10, with Löwdin's projections of the states", "program": "our DFT code", "known_error": "In our tests on 61 crystals, our DFT code and VASP agreed within 0.05 eV on a centre and 1 point on a share nine times in ten, but another choice of orbitals often changes a share by 10 to 60% of itself, and typically moves a centre by 0.1 eV, or by 0.3 for an early metal's d and 0.7 for a metal's p."}, "notes": ["Our DFT code projects the states on free atoms' orbitals, made orthogonal by Löwdin's method, and our own script averages over energy, so counts and shares are approximate.", "A shell's centre is the mean energy of the middle 80% of its filled states, over all its element's atoms, and its marks are the means around their 10% and 90% points. Its count includes its share of the bonds, so a formally empty shell has one too.", "Energies are from the valence-band top, and states are counted down to −12 eV, or −17 for Cs 5p, Ce 5d, Pu 6d and Se 4p. A shell may have gaps between its marks, so its centre is a mean and needn't be a level. Weight in a distant band can pull a mark far out, and the centre too.", "In reality the 5f states of Pu are much changed by spin–orbit coupling and by correlation, which are left out, so their figures are only a rough guide.", "The shares of the highest filled and the lowest empty state are means over any states that are degenerate with them. Those within 0.3 eV can differ, since a flatter band nearby can outweigh that state.", "The rest of the states lies in shells that aren't named, such as most elements' outer s, or in no orbital, as between the atoms. Most metals' empty p shells aren't projected on, so their neighbours' counts and shares take in part of that weight.", "The empty d shell of Cs isn't projected on, so the other atoms' shares take in part of that weight.", "The d shells of Ce and Pu are wide enough to take in part of the neighbours' states, so their weight in the filled states can be too high.", "These states are calculated without spin–orbit coupling, which would split Ce 4f, Cs 5p and Se 4p.", "The remaining notes are on the crystal's structure and ground state.", "r²SCAN leaves the 4f electron of trivalent Ce at the Fermi level, which can make an insulator a metal. A partly filled 4f shell has several states in r²SCAN, and a calculation can end in one that is up to 0.1 eV per atom above the lowest.", "A partly filled 5f shell has several states in r²SCAN, and a calculation can end in one that is up to 0.1 eV per atom above the lowest, with another gap and another ranking of the magnetic orders.", "r²SCAN puts the filled 5f levels of plutonium too high and the empty ones too low, so the real gap may be much wider than r²SCAN's.", "r²SCAN+rVV10 can choose the wrong magnetic order, or give one to a crystal that really has none."], "caution": "The crystal's structure or ground state is in some doubt; see the notes after the results.", "values": {"filled_shells": {"Cs 5p": {"electrons_per_atom": 6.0, "centre_eV": -9.51, "lower_mark_eV": -9.9, "upper_mark_eV": -9.3}, "Ce 5d": {"electrons_per_atom": 1.7, "centre_eV": null, "lower_mark_eV": null, "upper_mark_eV": -2.2}, "Ce 4f": {"electrons_per_atom": 1.2, "centre_eV": -0.22, "lower_mark_eV": -2.1, "upper_mark_eV": 0.0}, "Pu 6d": {"electrons_per_atom": 2.0, "centre_eV": null, "lower_mark_eV": null, "upper_mark_eV": -2.4}, "Pu 5f": {"electrons_per_atom": 5.3, "centre_eV": -1.1, "lower_mark_eV": -2.3, "upper_mark_eV": -0.6}, "Se 4p": {"electrons_per_atom": 4.7, "centre_eV": -2.7, "lower_mark_eV": -3.7, "upper_mark_eV": -1.9}}, "shares_within_0.3_eV_of_the_valence_band_top_percent": {"Ce 4f": 98, "Pu 5f": 1}, "shares_within_0.3_eV_of_the_conduction_band_bottom_percent": {"Pu 5f": 88, "Se 4p": 5, "Ce 4f": 2, "Pu 6d": 2, "Ce 5d": 1, "the rest": 2}, "shares_of_the_highest_filled_state_percent": {"Ce 4f": 99, "Pu 5f": 1}, "shares_of_the_lowest_empty_state_percent": {"Pu 5f": 96, "Ce 5d": 2, "Pu 6d": 1, "the rest": 1}, "other_spins_edge_below_the_valence_band_top_eV": 1.63, "other_spins_edge_above_the_conduction_band_bottom_eV": 0.75, "top_and_bottom_have_opposite_spins": false}, "structure": {"cell": {"a": 7.516, "b": 13.152, "c": 8.664, "beta": 106.95}, "sites": [["Cs", "2a", 0, 0, 0], ["Cs", "4g", 0, 0.3344, 0], ["Ce", "2d", 0, 0.5, 0.5], ["Pu", "4h", 0, 0.167, 0.5], ["Se", "4i", 0.2247, 0, 0.6885], ["Se", "8j", 0.2317, 0.3315, 0.6895]], "relaxed_in": "r²SCAN+rVV10", "starting_structure": "a calculated one from the Alexandria database"}, "ground_state": {"method": "r²SCAN+rVV10", "program": "our DFT code", "energy_above_hull_meV_per_atom": 2, "magnetic_order": "ferromagnetic", "kind_of_order_is_decided_in_this_method": false}, "notes_on_the_results": {"notes": ["Part of Ce 5d lies far down, among the s bands, which pull its lower mark down to −11.4 eV, and can pull its centre too, which comes out at −3.69 eV, so neither is given as a value.", "Part of Pu 6d lies far down, among the s bands, which pull its lower mark down to −12.8 eV, and can pull its centre too, which comes out at −4.60 eV, so neither is given as a value.", "The highest energy at which Cs 5p holds most of the states is −9.21 eV, and the next band begins 4.85 eV above that.", "The remaining notes are on the crystal's structure and ground state.", "The ground state's moments on plutonium are the spins alone, without the orbital moments that spin–orbit coupling brings. The real moments on plutonium, and their order, may be quite different, or they may vanish.", "The magnetic order is undecided, since the lowest states are too close to rank with confidence."]}, "run_times": {"this_property": ["Our DFT code, r²SCAN+rVV10 single point with density of states (12 atoms, 120 k-points, 23×23×23 k-mesh for the density of states, spin-polarised): 35 min on 16 vCPUs (Intel Xeon)."]}}